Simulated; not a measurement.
{"formula": "CdZn3S4", "space_group": "P-43m", "property": "point defect", "of": {"defect": "interstitial H"}, "method": {"name": "HSE06 supercell at one k-point, with the atoms held where r²SCAN left them after a search in PBEsol, and corrected for its size", "program": "VASP 6.6.1, with our DFT code for the band gap and the permittivities, and pydefect 0.10.1 for the correction", "known_error": "Hydrogen's levels were 0.09 eV from measured ones on average in eight semiconductors."}, "notes": ["Charges from +1 to −1 were calculated, in a supercell of 48 atoms whose images lie 9.5 Å apart. There, at one mean-value k-point, away from Γ, VASP relaxed ten defect structures with PBEsol, and then, with r²SCAN, the best at each charge that the defect held. A relaxation stops, often at its first step in the second functional, once it is predicted to gain under 4 meV more in the first or 8 meV in the second, and that gain is counted. One that runs out of steps may have up to 50 meV left. The size correction (after Kumagai and Oba) uses a static permittivity of 8.8.", "Only its likeliest places were calculated, so a lower one may have been missed. Only the nearest neighbours are listed, so longer bonds may be left out.", "The remaining notes are on the crystal's structure and ground state.", "The gap in r²SCAN is typically 20 to 30% too narrow, by our tests."], "caution": "Some of these results are doubtful; see the notes after them.", "values": {"host_band_gap_eV": 2.94, "stable_charges": [1, -1], "transition_levels": [{"charges": "+1/-1", "above_valence_band_eV": 2.25, "below_conduction_band_eV": 0.69}]}, "structure": {"cell": {"a": 5.511}, "sites": [["Cd", "1a", 0, 0, 0], ["Zn", "3c", 0, 0.5, 0.5], ["S", "4e", 0.2625, 0.2625, 0.2625]], "relaxed_in": "r²SCAN", "starting_structure": "a calculated one from the Materials Project"}, "ground_state": {"method": "r²SCAN", "program": "our DFT code", "energy_above_hull_meV_per_atom": 18, "magnetic_order": "none"}, "notes_on_the_results": {"notes": ["VASP then ran HSE06 on four of the defect's structures and on the perfect cell, with the atoms held. Those are the states that were stable in r²SCAN or might become so, and the hybrid hasn't tested any other charge. The valence-band top is the perfect cell's highest level, moved by r²SCAN's step from its k-point to the true top, and the gap of 2.9 eV is HSE06's by our DFT code.", "As the Fermi level rises through the gap, the defect's charge goes from +1 to −1. (+1/−1) lies 2.25 eV above the valence-band top and 0.69 eV below the conduction-band bottom. It takes more than one electron at once (negative U), and there the charge 0 lies 0.66 eV higher.", "Counting from the valence-band top, the study from r²SCAN's energies, in the same gap, has (+1/−1) at 2.15 eV.", "At a charge of +1, it has 1 S at 1.35 Å, and one Zn atom has moved 0.7 Å away from it. At a charge of −1, it has 2 Zn at 1.79 to 1.83 Å and 1 Cd at 2.27 Å.", "HSE06 often makes so wide a gap too narrow, by a few tenths of an eV or, in the widest, by over 2 eV, so levels may lie further from one edge or both than is given, and one just inside the true gap may be missed."]}, "run_times": {"this_property": ["Our DFT code, r²SCAN single point (8 atoms, 54 k-points): 9 s on 4 vCPUs (Intel Xeon).", "Our DFT code, HSE06 single point with band energies (8 atoms, 54 k-points, bands at 1 k-point): 18 s on 16 vCPUs (AMD EPYC).", "Our DFT code, r²SCAN single point with band energies (8 atoms, 108 k-points, bands at 4 k-points): 9 s on 4 vCPUs (AMD EPYC).", "Our DFT code, r²SCAN DFPT Γ-point phonons, permittivity and Born charges with their ground state (8 atoms, 5×5×5 k-mesh, further k-points of its own for the field's response): 16 s on 16 vCPUs (AMD EPYC).", "pydefect, finite-size charge corrections, 16 runs: 2 to 4 s each on 4 vCPUs, summing to 37 s.", "Its runs, timed or not, include those on the perfect crystal, and the semilocal search for the defect's structures."]}}